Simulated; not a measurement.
{"formula": "In2S3", "space_group": "Cc", "property": "relaxed structure and formation energy", "method": {"name": "r²SCAN+rVV10", "program": "dft"}, "notes": ["A learned potential took the relaxation's first steps, and DFT finished it. No distortion of lower symmetry was looked for, except any that an order of spins or orbitals brings, so the crystal may be unstable against one.", "The hull is built from a list of measured and predicted phases of these elements, in the same method. Most of those were relaxed by a learned potential and then loosely by DFT, which in a few left the potential's cell as it was.", "A label such as In1 counts that element's sites, in the structure's order.", "The formation energy is relative to fcc In and orthorhombic S₈.", "The relaxed crystal is itself among the listed phases, one from the Materials Project.", "The gap in r²SCAN+rVV10 is typically 20 to 30% too narrow, by our tests."], "structure": {"cell": {"a": 6.851, "b": 11.776, "c": 6.816, "beta": 109.52}, "sites": [["In", "4a", 0, 0.083, 0], ["In", "4a", 0.0281, 0.2594, 0.5038], ["S", "4a", 0.1298, 0.4236, 0.354], ["S", "4a", 0.1426, 0.2602, 0.8926], ["S", "4a", 0.167, 0.0824, 0.3885]], "relaxed_in": "r²SCAN+rVV10", "before_relaxation": {"source": "a calculated one from the Alexandria database", "space_group": "Cc", "cell": {"a": 6.98, "b": 12.11, "c": 6.911, "beta": 109.15}, "sites": [["In", "4a", 0, 0.0835, 0], ["In", "4a", 0.0307, 0.2567, 0.5044], ["S", "4a", 0.1341, 0.4181, 0.3574], ["S", "4a", 0.1467, 0.2561, 0.8917], ["S", "4a", 0.1606, 0.0809, 0.3866]]}}, "values": {"formation_energy_eV_per_atom": -0.705, "energy_above_hull_meV_per_atom": 67, "cohesive_energy_eV_per_atom": 3.61, "band_gap_eV": 1.52, "gap_is_direct": true, "least_direct_gap_eV": 1.52, "density_g_per_cm3": 4.18, "volume_Å3_per_atom": 25.91, "magnetic_order": "none", "dimensions_of_bonding": 3, "is_polar": true, "nearest_neighbours_Å": {"In–S": 2.4}, "neighbours": {"In1": "4 S (1 at 2.40, 1 at 2.50 and 2 at 2.51 Å) [InS₄ tetrahedron, angles 103 to 119°]", "In2": "4 S (1 at 2.40, 2 at 2.50 and 1 at 2.52 Å) [InS₄ tetrahedron, angles 104 to 115°]", "S1": "2 In at 2.40 Å (102° apart)", "S2": "3 In (2 at 2.50 and 1 at 2.51 Å)", "S3": "3 In (1 at 2.50, 1 at 2.51 and 1 at 2.52 Å)"}, "shortest_distances_of_other_pairs_Å": {"In–In": 3.74}, "lowest_mixture_of_other_formulas": [{"formula": "In11S16", "space_group": "P-4m2", "share_of_atoms": 0.982, "formation_energy_eV_per_atom": -0.751, "structure_is_from": "the Materials Project"}, {"formula": "S", "share_of_atoms": 0.018}], "energy_above_that_mixture_meV_per_atom": 32}, "measured": ["Measured on In2S3 (β, I41/amd): band gap 2.0 eV (direct).", "Measured on In2S3 (I41/amd): band gap 2.1 eV.", "Measured on In2S3 (I41/amd): band gap 2.12 eV (powder, optical characterisation).", "Measured on In2S3 (I41/amd): cohesive energy 3.45 eV per atom (heats of formation).", "Measured on In2S3 (β, I41/amd): density 4.63 g/cm³ (300 K).", "Measured on In2S3 (I41/amd): density 4.63 g/cm³.", "Measured on In2S3 (I41/amd): formation enthalpy -85 kcal/mol, or -0.737 eV/atom (298 K).", "Measured on In2S3 (I41/amd): formation enthalpy -356 kJ/mol, or -0.738 eV/atom.", "Measured on In2S3 (SOL-A): formation enthalpy -0.737 eV/atom (298 K).", "Measured on In2S3 (β, tetragonal, spinel type, I41/amd): smallest direct gap 2.03 eV.", "Measured on In2S3 (β, I41/amd): smallest direct gap 2.03 eV (300 K, optical).", "Measured on In2S3 (R-3c): volume 21.83 Å³/atom (diffraction)."], "notes_on_the_results": {"notes": ["Through its 4 S, each In shares corners with 7 In (In–S–In 102 to 108°).", "The crystal lies 67 meV per atom above another structure of this formula, a measured one (COD 4000813) in space group I4_1/amd. That structure has a formation energy of −0.772 eV per atom and 23.7 Å³ per atom, and is listed with 40 atoms in its primitive cell. On its own mesh of k-points, that structure's gap is 1.5 eV in r²SCAN+rVV10.", "No moments survive from a start with parallel spins.", "The band gap is direct, at Γ."], "on_the_method": {"known_error": "On compounds with a large volume per atom in our tests, it missed measured formation enthalpies by 0.06 eV per atom and volumes by 1.7% on average. Its competing phases and elements may have used any of our builds. Put on one zero, their energies agreed within 0.13 meV per atom in nine of ten, but about one magnetic run in fifty ended in another state."}}, "run_times": {"relaxation_and_ground_state": ["The learned potential PET-MAD, first guess at the structure, which DFT may not use (10 atoms): 11 s on 4 vCPUs (AMD EPYC).", "r²SCAN+rVV10 single point (10 atoms, 36 k-points, spin-polarised): 19 s on 4 vCPUs (AMD EPYC).", "r²SCAN+rVV10 single point (10 atoms, 160 k-points): 8 s on 16 vCPUs (AMD EPYC).", "r²SCAN+rVV10 relaxation (10 atoms, 36 k-points, 6 steps): 10 s on 16 vCPUs (AMD EPYC).", "r²SCAN+rVV10 single point with band energies (10 atoms, 32 k-points, bands at 68 k-points): 8 s on 16 vCPUs (AMD EPYC).", "r²SCAN+rVV10 single point with band energies (10 atoms, 32 k-points, bands at 5 k-points): 8 s on 4 vCPUs (AMD EPYC).", "Together these used 9.5 vCPU-minutes."]}}